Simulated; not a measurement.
{"material": "Ga(010) on RhSi(110) (FeSi structure)", "family": "metal films on silicides and a germanide", "design": {"metal": "Ga(010)", "substrate": "RhSi(110)"}, "interface": "Ga(010) on RhSi(110) (FeSi structure)", "metal_structure": "α-gallium", "model": "A clean film on a clean face, at 0 K. It is strained to a common cell with at least six of its atoms to a layer, and never to a smaller one or a multiple of that, even where the two lattices match, so it usually meets the face at many different sites. The work of adhesion is the work to part them, or twice the metal's surface energy if that is less. The contact angle follows from it by the Young–Dupré equation.", "method": "r²SCAN+rVV10 with PAW at 450 eV, in the DFT code. The learned potential PET-MAD searched for the face's reconstruction and the film's placing, and DFT relaxed the lowest that it found, with the ceramic's lower half held and the film's outer layers rigid. There is no dipole correction. Each material's crystal and surface energy, and an insulator's band edges, were calculated once beforehand, and aren't among this design's timed runs.", "check_against_measurements": {"summary": "No measurement of wetting was found for these crystals, so the values are unchecked. On insulating oxides and halides, the same method's changes were 0.73 J/m² off, against 0.84 for predicting none.", "properties": {}}, "caution": "Some of these results are doubtful; see the notes after them.", "work_of_adhesion_J_per_m2": 2.08, "work_to_part_J_per_m2": 2.08, "work_to_part_before_sides_relax_J_per_m2": 2.24, "work_to_part_by_PET_MAD_J_per_m2": 1.76, "given_back_as_sides_relax_J_per_m2": {"film": 0.07, "ceramic": 0.09}, "contact_angle_degrees": 55, "metal_surface_energy_J_per_m2": 1.32, "ceramic_surface_energy_mean_of_both_faces_J_per_m2": 1.93, "first_layer_above_highest_ceramic_atom_angstrom": 1.48, "first_layer_to_nearest_ceramic_atom": {"Ga–Si": {"least_angstrom": 2.43, "mean_angstrom": 2.66, "film_atoms": 6, "film_atoms_near_the_least": 5, "near_means_within_angstrom": 0.35}, "Ga–Rh": {"least_angstrom": 2.52, "mean_angstrom": 2.65, "film_atoms": 6, "film_atoms_near_the_least": 6, "near_means_within_angstrom": 0.35}}, "in_the_top_angstrom_of_a_cell_of_the_bare_face": "2 Si and 1 Rh", "area_angstrom2": 61.7, "film_principal_strains": [0.0404, -0.0124], "angle_as_laid_between_film_shortest_in_plane_bond_and_face_shortest_repeat_degrees": 55.0, "k_mesh": [5, 2, 1], "crystals": ["RhSi is indexed in P213, with a = 4.672 Å, as DFT relaxed it. It started from the Materials Project's entry mp-1483, which PET-MAD relaxed first.", "Ga is indexed in Cmce, with a = 4.461 Å, b = 7.564 Å, c = 4.491 Å, as DFT relaxed it."], "structure_relaxed_by_PET_MAD": {"cell_angstrom": [[0.0, 4.672, 0.0], [-13.216, 0.0, 0.0], [0.0, 0.0, 30.913]], "elements": ["Si", "Si", "Si", "Si", "Rh", "Rh", "Rh", "Rh", "Rh", "Rh", "Si", "Si", "Rh", "Rh", "Si", "Si", "Si", "Si", "Si", "Si", "Rh", "Rh", "Rh", "Rh", "Rh", "Rh", "Si", "Si", "Rh", "Rh", "Si", "Si", "Si", "Si", "Si", "Si", "Rh", "Rh", "Rh", "Rh", "Rh", "Rh", "Si", "Si", "Rh", "Rh", "Si", "Si", "Ga", "Ga", "Ga", "Ga", "Ga", "Ga", "Ga", "Ga", "Ga", "Ga", "Ga", "Ga", "Ga", "Ga", "Ga", "Ga", "Ga", "Ga", "Ga", "Ga", "Ga", "Ga", "Ga", "Ga", "Ga", "Ga", "Ga", "Ga", "Ga", "Ga", "Ga", "Ga", "Ga", "Ga", "Ga", "Ga"], "positions_angstrom": [[-1.767, 3.009, 5.5], [-8.374, 3.009, 5.5], [-4.385, 3.988, 6.058], [-10.993, 3.988, 6.058], [-2.353, 0.662, 6.05], [-8.96, 0.662, 6.05], [-4.891, 1.703, 6.742], [-11.499, 1.703, 6.742], [-0.014, 3.955, 6.918], [-6.622, 3.955, 6.918], [-0.556, 1.567, 7.457], [-7.163, 1.567, 7.457], [-2.608, 3.029, 7.741], [-9.216, 3.029, 7.741], [-3.304, 0.719, 8.247], [-9.912, 0.719, 8.247], [-4.988, 3.056, 8.676], [-11.595, 3.056, 8.676], [-1.038, 3.922, 9.295], [-7.646, 3.922, 9.295], [-5.649, 0.64, 9.315], [-12.257, 0.64, 9.315], [-1.652, 1.622, 9.936], [-8.26, 1.622, 9.936], [-3.321, 3.959, 10.32], [-9.932, 3.946, 10.309], [-3.907, 1.586, 10.905], [-10.531, 1.579, 10.917], [-5.909, 2.965, 11.008], [-12.559, 2.999, 10.953], [-13.197, 0.71, 11.55], [-6.611, 0.71, 11.572], [-1.665, 3.087, 11.972], [-8.26, 3.067, 11.956], [-4.41, 3.94, 12.769], [-10.994, 3.898, 12.694], [-2.371, 0.702, 12.553], [-8.973, 0.681, 12.542], [-5.007, 1.68, 13.498], [-11.565, 1.632, 13.289], [-0.012, 4.044, 13.584], [-6.665, 4.034, 13.593], [-0.582, 1.649, 14.098], [-7.281, 1.589, 14.183], [-2.582, 2.982, 14.286], [-9.216, 2.985, 14.254], [-3.272, 0.719, 14.733], [-9.936, 0.682, 14.788], [-0.978, 7.373, 16.414], [-5.391, 7.201, 15.984], [-10.007, 7.485, 16.627], [-3.296, 8.642, 16.711], [-7.614, 8.874, 16.075], [-12.156, 9.175, 15.94], [-0.912, 4.93, 17.83], [-5.484, 4.984, 17.787], [-9.618, 5.108, 17.818], [-3.137, 6.354, 17.916], [-7.496, 6.71, 17.72], [-12.046, 6.518, 17.818], [-3.21, 7.317, 20.207], [-7.615, 7.317, 20.207], [-12.02, 7.317, 20.207], [-1.007, 8.858, 20.207], [-5.413, 8.858, 20.207], [-9.818, 8.858, 20.207], [-3.21, 4.98, 21.632], [-7.615, 4.98, 21.632], [-12.02, 4.98, 21.632], [-1.007, 6.522, 21.632], [-5.413, 6.522, 21.632], [-9.818, 6.522, 21.632], [-1.007, 7.317, 23.989], [-5.413, 7.317, 23.989], [-9.818, 7.317, 23.989], [-3.21, 8.858, 23.989], [-7.615, 8.858, 23.989], [-12.02, 8.858, 23.989], [-1.007, 4.98, 25.413], [-5.413, 4.98, 25.413], [-9.818, 4.98, 25.413], [-3.21, 6.522, 25.413], [-7.615, 6.522, 25.413], [-12.02, 6.522, 25.413]]}, "structure_relaxed_by_DFT": {"cell_angstrom": [[0.0, 4.672, 0.0], [-13.216, 0.0, 0.0], [0.0, 0.0, 30.913]], "elements": ["Si", "Si", "Si", "Si", "Rh", "Rh", "Rh", "Rh", "Rh", "Rh", "Si", "Si", "Rh", "Rh", "Si", "Si", "Si", "Si", "Si", "Si", "Rh", "Rh", "Rh", "Rh", "Rh", "Rh", "Si", "Si", "Rh", "Rh", "Si", "Si", "Si", "Si", "Si", "Si", "Rh", "Rh", "Rh", "Rh", "Rh", "Rh", "Si", "Si", "Rh", "Rh", "Si", "Si", "Ga", "Ga", "Ga", "Ga", "Ga", "Ga", "Ga", "Ga", "Ga", "Ga", "Ga", "Ga", "Ga", "Ga", "Ga", "Ga", "Ga", "Ga", "Ga", "Ga", "Ga", "Ga", "Ga", "Ga", "Ga", "Ga", "Ga", "Ga", "Ga", "Ga", "Ga", "Ga", "Ga", "Ga", "Ga", "Ga"], "positions_angstrom": [[-1.767, 3.009, 5.5], [-8.374, 3.009, 5.5], [-4.385, 3.988, 6.058], [-10.993, 3.988, 6.058], [-2.353, 0.662, 6.05], [-8.96, 0.662, 6.05], [-4.891, 1.703, 6.742], [-11.499, 1.703, 6.742], [-0.014, 3.955, 6.918], [-6.622, 3.955, 6.918], [-0.556, 1.567, 7.457], [-7.163, 1.567, 7.457], [-2.608, 3.029, 7.741], [-9.216, 3.029, 7.741], [-3.304, 0.719, 8.247], [-9.912, 0.719, 8.247], [-4.988, 3.056, 8.676], [-11.595, 3.056, 8.676], [-1.038, 3.922, 9.295], [-7.646, 3.922, 9.295], [-5.649, 0.64, 9.315], [-12.257, 0.64, 9.315], [-1.652, 1.622, 9.936], [-8.26, 1.622, 9.936], [-3.321, 3.953, 10.348], [-9.93, 3.94, 10.318], [-3.907, 1.582, 10.946], [-10.528, 1.577, 10.929], [-5.918, 2.974, 10.958], [-12.561, 3.0, 10.947], [-13.186, 0.707, 11.558], [-6.601, 0.712, 11.557], [-1.638, 3.08, 11.981], [-8.241, 3.043, 11.953], [-4.365, 3.909, 12.707], [-10.978, 3.883, 12.685], [-2.296, 0.717, 12.547], [-8.952, 0.67, 12.535], [-4.98, 1.638, 13.381], [-11.549, 1.611, 13.264], [0.002, 4.037, 13.595], [-6.641, 4.005, 13.536], [-0.558, 1.652, 14.131], [-7.24, 1.569, 14.175], [-2.609, 2.989, 14.249], [-9.188, 2.96, 14.239], [-3.279, 0.71, 14.704], [-9.918, 0.676, 14.774], [-1.007, 7.374, 16.393], [-5.341, 7.193, 15.886], [-9.975, 7.49, 16.63], [-3.31, 8.667, 16.693], [-7.588, 8.862, 16.004], [-12.137, 9.127, 15.925], [-0.877, 4.94, 17.795], [-5.542, 4.926, 17.732], [-9.603, 5.123, 17.803], [-3.169, 6.345, 17.884], [-7.468, 6.734, 17.688], [-12.072, 6.604, 17.765], [-3.206, 7.325, 20.185], [-7.611, 7.325, 20.185], [-12.016, 7.325, 20.185], [-1.003, 8.867, 20.185], [-5.408, 8.867, 20.185], [-9.814, 8.867, 20.185], [-3.206, 4.989, 21.61], [-7.611, 4.989, 21.61], [-12.016, 4.989, 21.61], [-1.003, 6.531, 21.61], [-5.408, 6.531, 21.61], [-9.814, 6.531, 21.61], [-1.003, 7.325, 23.967], [-5.408, 7.325, 23.967], [-9.814, 7.325, 23.967], [-3.206, 8.867, 23.967], [-7.611, 8.867, 23.967], [-12.016, 8.867, 23.967], [-1.003, 4.989, 25.392], [-5.408, 4.989, 25.392], [-9.814, 4.989, 25.392], [-3.206, 6.531, 25.392], [-7.611, 6.531, 25.392], [-12.016, 6.531, 25.392]]}, "notes_on_the_results": {"warnings": ["Ga(010) is a costly face of α-Ga (1.32 J/m², against 0.75 for (100) by the same method), so it overstates how strongly gallium can hold."]}, "run_times": ["search of a film's placings with PET-MAD (84 atoms): 104 s on 16 vCPUs (AMD EPYC).", "r²SCAN+rVV10 relaxation of a slab, 5 runs (36 to 84 atoms): 46 to 153 s each on 16 vCPUs (AMD EPYC, Intel Xeon)."]}